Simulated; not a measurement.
{"film": "amorphous In–Ga–Zn oxide (In:Ga:Zn = 4:1:1)", "defect": "one added H", "method": "Plane-wave PAW DFT in VASP 6.6.1, with the potentials In_d, Ga_d_GW, Zn, O and H, at 450 eV, in a periodic amorphous cell of about 72 metal atoms, made self-consistent at the one k-point (¼, ¼, ¼). Each run begins with a rough one in PBEsol, which in a charged cell gives a BRMIX warning, as it starts from neutral atoms. Every run is a single point at a structure that r²SCAN relaxed in our DFT code, in a cell that a learned potential had quenched. A defect's structure is a minimum from a search about one site. It needn't be the lowest there, nor its charge the stable one. The cell has one defect for about 100 O, and a uniform background cancels any charge. Its O are matched to the perfect film's by the least movement, which also names any vacant site, and a distance from the defect is from the nearest of that site and its H. r²SCAN and LAK are meta-GGAs, and HSE06 is a screened hybrid. A shift is a core electron's binding energy, as XPS sees it, less its element's mean in the perfect cell. An initial-state shift has no hole, and is that of the depth of r²SCAN's 1s level, for the metals too. A shift with the hole comes from the cost in total energy of taking an electron from one atom's O 1s, In 3d, Ga 2p or Zn 2p shell and out of the cell, while the valence electrons relax, without spin, and the atoms and the other core electrons are held. That cost less the 1s level's depth is set against its mean over eight O, or two atoms of that metal, drawn at random from the perfect cell, and the difference is added to the initial-state shift. A defect's cell is aligned with the perfect one on the levels of the half of the atoms that lie furthest from the defect. The atoms described are any hydroxyl's O, the nearest metal to any H on metal and, where electrons are trapped, the nearby metal or pair of metals whose spheres gain most s electrons in r²SCAN. Beside an H, those must also match the metals that hold the electrons in our DFT code. If that leaves no O or no metal, the most changed one is added, which is that within 4 Å whose 1s level the defect moves most, up or down. In, Ga and Zn count as bonded to O within 2.65, 2.35 and 2.5 Å, and to H within 2.45, 2.2 and 2.25, and H to O within 1.3.", "film's_making": "The film is modelled by 7 cubic, periodic and stoichiometric cells of 174 atoms, with no surface and no hydrogen of their own. A learned potential cooled each from a melt, at 10 K/ps from 1,900 to 700 K, at no pressure. 1 more of this film's cells was dropped for beginning to crystallise. r²SCAN relaxed the cells to zero pressure, though a cube keeps a shear stress of about 1 GPa, and aged them: it put a vacancy (neutral, and +2) or a proton at each O, or a hydride beside each metal atom, relaxed, undid that and relaxed again, and kept any form that was over 0.04 eV lower with no O–O or metal–metal bond. A wider search can still find lower ones. A sputtered or ALD film isn't made so, and its structure may differ.", "known_errors": "An initial-state shift can have the wrong sign beside a defect: in our first 450 or so defects, r²SCAN's hole added 0.4 to 1.0 eV at a hydroxyl, and took 0.3 to 1.0 eV from a metal with trapped electrons, 0.2 ± 0.1 from a hydride's metal and 0.1 ± 0.2 from an O beside a vacancy. Beside a charged defect that was alone, with no free carriers, the shifts would be roughly 0.2 eV higher for each positive charge and lower for each negative one, which can be 100% of them, and that isn't added. The few drawn atoms leave the zero of the shifts with a hole unsure by about 0.04 eV, or 8% of a shift of 0.5 eV. In five defects' cells, a cutoff of 600 eV or four k-points moved r²SCAN's shifts by at most 0.01 eV, or 2% of their mean size. Between gases, such shifts were within about 5% of those of PySCF with all electrons, though each metal had only two or three gases. No larger cell was tried, and no second code has repeated a film.", "lab_check": "Against hydroxyls' measured O 1s shifts in eight crystalline hydroxides and oxyhydroxides, r²SCAN's were 14% (0.16 eV) off on average, mostly too small, which passes our bar of 25%. LAK's and HSE06's were 12% off. In amorphous InGaZnO₄, ZnGa₂O₄ and ZnAl₂O₄, seven separations of O 1s from a metal's line, less the same in that metal's own oxide, were 92% (0.23 eV) off in r²SCAN, which misses that bar, though the sources themselves scatter by 0.1 to 0.3 eV. The shifts of metal–metal bonds in GaSe and InSe had the right sign and were 33% too small, but are too few for a test. No shift at a vacancy or a hydride was checked.", "series": "XPS shifts: added H atoms in amorphous In–Ga–Zn oxide (In:Ga:Zn = 4:1:1)", "cell": {"name": "cell 5, site 151", "atoms_with_no_defect": "In48 Ga12 Zn12 O102", "side_Å": 13.17, "film's_density_g/cm³": 6.37}, "charge": "+1", "hydrogen_is": "a hydroxyl", "atoms_within_4_Å_of_the_defect_or_described_below,_by_their_numbers_in_this_cell,_xyz_in_Å": "H 174: 0.00 0.00 0.00; O 132: 0.36 0.52 -0.80; O 151: -0.64 -0.93 1.13; In 37: 1.18 -1.36 -1.74; In 28: -1.67 0.73 -1.86; In 42: 0.60 2.58 -0.06; In 35: 0.22 0.45 2.63; O 133: -0.78 2.13 1.55; Ga 58: -2.46 -1.07 0.90; O 97: -2.83 0.53 0.03; O 163: 1.86 1.50 1.65; O 150: -1.01 -1.28 -2.45; O 73: 1.44 -2.58 -0.11; In 38: 0.31 -2.82 1.67; O 109: -1.32 2.81 -1.36; O 144: 1.24 -1.49 2.91; Zn 64: 3.39 0.46 0.72; O 108: 3.28 -0.90 -1.14; O 154: -2.92 -2.50 -0.16; Ga 54: -2.68 2.48 1.24", "atoms": [{"line": "O 1s of atom 132", "is": "a hydroxyl's O", "neighbours_(and_how_many_O_each_metal_has)": "In at 2.21 Å (6 O), In at 2.25 Å (6 O), In at 2.30 Å (6 O); H at 1.018 Å", "from_the_defect_Å": 1.02, "in_the_perfect_film": "In at 2.06 Å (6 O), In at 2.06 Å (5 O), In at 2.20 Å (6 O)", "moved_from_there_Å": 0.53, "initial-state_shift_in_r²SCAN_eV": 1.08, "of_which_the_change_from_the_perfect_film_eV": 1.33, "shift_with_the_hole_eV": {"r²SCAN": 1.55, "LAK": 1.68, "HSE06": 1.55}}, {"line": "In 3d of atom 42", "is": "the most changed metal within 4 Å", "neighbours": "O at 2.14, 2.16, 2.16, 2.21, 2.34 and 2.39 Å; nearest metal Zn at 3.07 Å", "from_the_defect_Å": 2.65, "in_the_perfect_film": "O at 2.06, 2.14, 2.17, 2.18, 2.37 and 2.43 Å; nearest metal Zn at 3.07 Å", "moved_from_there_Å": 0.03, "initial-state_shift_in_r²SCAN_eV": 0.56, "of_which_the_change_from_the_perfect_film_eV": 0.38, "shift_with_the_hole_eV": {"r²SCAN": 0.5, "LAK": 0.55, "HSE06": 0.52}}], "other_atoms_within_4_Å": {"columns": "the atom (and its neighbours), its distance from the defect in Å, its initial-state shift in r²SCAN, and the change in that from the perfect film, in eV", "rows": ["O 151 (In2Ga) 1.60 -0.01 0.31", "In 37 (6 O, was 5 O) 2.50 0.06 0.16", "In 28 (6 O) 2.60 0.16 0.19", "In 35 (6 O) 2.68 -0.06 0.09", "O 133 (In3Ga) 2.75 0.32 0.07", "Ga 58 (4 O) 2.83 -0.12 0.10", "O 97 (In2Ga2) 2.88 0.39 -0.01", "O 163 (In2GaZn) 2.90 0.30 0.13", "O 150 (In3Zn) 2.95 0.24 0.08", "O 73 (In4) 2.96 0.12 -0.05", "In 38 (5 O) 3.29 0.11 0.07", "O 109 (In3Zn) 3.39 0.09 0.14", "O 144 (In2Ga) 3.49 -0.04 0.04", "Zn 64 (5 O) 3.50 0.14 0.11", "O 108 (In3Zn) 3.58 -0.20 -0.04", "O 154 (In2GaZn) 3.85 0.04 -0.03", "Ga 54 (5 O) 3.85 0.19 0.04"]}, "initial-state_shifts_in_r²SCAN_of_the_cell's_101_O_other_than_a_hydroxyl's": {"mean_change_from_the_perfect_film_of_the_10_within_4_Å_eV": 0.06, "greatest_eV": {"here": 0.87, "at_the_same_sites_in_the_perfect_film": 0.86}, "number_over_+0.8_eV": {"here": 1, "at_the_same_sites_in_the_perfect_film": 1}}, "rough_addition_to_the_shifts_beside_the_defect_if_it_were_alone,_with_no_background_or_free_carriers,_as_a_point_charge_in_the_film's_calculated_static_permittivity_eV": 0.18, "mean_seconds_for_one_hole_on_16_vCPUs,_with_the_last_two_starting_from_r²SCAN's_orbitals": {"the start in PBEsol": 276, "r²SCAN": 486, "LAK": 624, "HSE06": 3093}, "run_times": ["r²SCAN ground state, with core levels and field gradients, in VASP, 2 runs (174 to 175 atoms): 583 to 715 s each on 16 vCPUs (AMD EPYC).", "single points with a core hole in r²SCAN, then LAK, then HSE06, in VASP, 2 runs (175 atoms): 3,462 to 5,501 s each on 16 vCPUs (AMD EPYC).", "LAK ground state, with core levels and field gradients, in VASP (175 atoms): 812 s on 16 vCPUs (Intel Xeon).", "HSE06 ground state, with core levels and field gradients, in VASP (175 atoms): 3,555 s on 16 vCPUs (Intel Xeon)."]}